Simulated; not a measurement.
{"formula": "PrCd11", "space_group": "Pm-3m", "property": "Bader charges", "method": {"name": "r²SCAN, with Bader's analysis of the density", "program": "our DFT code", "known_error": "In our tests on ten compounds of lanthanides with 4f in the core, our DFT code's charge on the lanthanide was 0.03 to 0.08 e higher than VASP's, and no other element's differed by more."}, "notes": ["Sites are numbered by element in the order of the structure's list, and are given only where an element's atoms differ by 0.05 e or more.", "A Bader charge is not an oxidation state: in a salt it's usually smaller, and in an alloy it also counts how the atoms share the space.", "Our own script averages the atoms' charges, and gives any maximum of the density on a bond between two like atoms of a non-metal or metalloid to those atoms.", "Electrons between the atoms, as in an electride, count as an atom's unless the density has a maximum there.", "The remaining notes are on the crystal's structure and ground state.", "Pr is calculated as trivalent, with its 4f electrons held in the core, so their moment and levels are left out. Its PAW file is pslibrary's, regenerated with an added f projector that was set by agreement with VASP."], "caution": "The crystal's structure or ground state is in some doubt; see the notes after the results.", "values": {"mean_charges_e": {"Pr": 1.44, "Cd": -0.13}, "charges_of_unlike_sites_e": {"Cd1": -0.1, "Cd2": -0.11, "Cd3": -0.05, "Cd4": -0.23}, "mean_basin_volumes_Å3": {"Pr": 24.5, "Cd": 22.5}}, "structure": {"cell": {"a": 9.338}, "sites": [["Pr", "3c", 0, 0.5, 0.5], ["Cd", "1a", 0, 0, 0], ["Cd", "8g", 0.3429, 0.3429, 0.3429], ["Cd", "12i", 0, 0.2337, 0.2337], ["Cd", "12j", 0.5, 0.1548, 0.1548]], "relaxed_in": "r²SCAN", "starting_structure": "a calculated one from the Materials Project"}, "ground_state": {"method": "r²SCAN", "program": "our DFT code", "energy_above_hull_meV_per_atom": 0, "magnetic_order_without_4f_moments": "none"}, "notes_on_the_results": {"notes": ["The remaining notes are on the crystal's structure and ground state.", "Learned potentials relaxed some other structures of this formula and put them higher, and DFT didn't calculate them, so one may still be lower."]}, "run_times": {"this_property": ["Our DFT code, r²SCAN single point with Bader charges (36 atoms, 108 k-points): 66 s on 16 vCPUs (Intel Xeon)."]}}